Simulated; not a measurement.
{"formula": "Sr2Ag2Zn15", "space_group": "R-3m", "property": "orbital make-up of the electronic states", "method": {"name": "r²SCAN, with Löwdin's projections of the states", "program": "our DFT code", "known_error": "In our tests on 61 crystals, our DFT code and VASP agreed within 0.05 eV on a centre and 1 point on a share nine times in ten, but another choice of orbitals often changes a share by 10 to 60% of itself, and typically moves a centre by 0.1 eV, or by 0.3 for an early metal's d and 0.7 for a metal's p."}, "notes": ["Our DFT code projects the states on free atoms' orbitals, made orthogonal by Löwdin's method, and our own script averages over energy, so counts and shares are approximate.", "A shell's centre is the mean energy of the middle 80% of its filled states, over all its element's atoms, and its marks are the means around their 10% and 90% points. Its count includes its share of the bonds, so a formally empty shell has one too.", "In our tests against measurement (in arXiv:1505.05245 and arXiv:2007.11150), r²SCAN put the d states of Zn and Cd 1.6 to 3.2 eV too high.", "Energies are from the Fermi level, and states are counted down to −12 eV, or −17 for Zn 3d. A shell may have gaps between its marks, so its centre is a mean and needn't be a level. Weight in a distant band can pull a mark far out, and the centre too.", "Densities of states are of both spins, and are converged to about 5%, except beside narrow peaks and in dips. Those at the Fermi level are averaged over about 0.1 eV, so beside a steep edge they take in its tail.", "The empty d shell of Sr is projected on for the shares, and not for the counts.", "The d shell of Sr is wide enough to take in part of the neighbours' states, so its weight at the Fermi level can be too high."], "caution": "Some of these results are doubtful; see the notes after them.", "values": {"filled_shells": {"Ag 4d": {"electrons_per_atom": 9.9, "centre_eV": -5.28, "lower_mark_eV": -6.5, "upper_mark_eV": -4.3}, "Zn 3d": {"electrons_per_atom": 10.0, "centre_eV": -7.63, "lower_mark_eV": -8.2, "upper_mark_eV": -7.1}}, "states_at_the_fermi_level_per_eV_per_atom": 0.32, "mean_states_per_eV_per_atom_in_ranges_from_the_fermi_level": {"−1.5 to 0 eV": 0.33, "−0.3 to 0 eV": 0.32, "0 to 0.3 eV": 0.29, "0 to 1.5 eV": 0.24}, "shares_at_the_fermi_level_percent": {"Sr 4d": 26, "Zn 3d": 2, "Ag 4d": 1, "the rest": 70}, "states_at_the_fermi_level_per_eV_per_atom_of_its_element": {"Sr 4d": 0.81, "Ag 4d": 0.041, "Zn 3d": 0.008}}, "structure": {"cell": {"a": 9.18, "c": 13.165}, "sites": [["Sr", "6c", 0, 0, 0.3434], ["Ag", "6c", 0, 0, 0.1061], ["Zn", "9d", 0.5, 0, 0.5], ["Zn", "18f", 0.2905, 0, 0], ["Zn", "18h", 0.1648, 0.8352, 0.4901]], "relaxed_in": "r²SCAN", "starting_structure": "a calculated one from the Alexandria database"}, "ground_state": {"method": "r²SCAN", "program": "our DFT code", "energy_above_hull_meV_per_atom": 35, "magnetic_order": "none"}, "notes_on_the_results": {"notes": ["Within 1.5 eV of the Fermi level the density of states, per eV and atom and averaged over about 0.1 eV, is highest (0.37) at −0.70 eV. Within 1.5 eV of the Fermi level it is lowest (0.19) at the upper end of that range.", "The rest of the states lies in shells that aren't named, such as most elements' outer s, or in no orbital, as between the atoms. At the Fermi level it is so large that the named shells are a poor description. Most metals' empty p shells aren't projected on, so their neighbours' counts and shares take in part of that weight."]}, "run_times": {"this_property": ["Our DFT code, r²SCAN single point with density of states, 2 runs (19 atoms, 5×5×5 k-mesh, 10×10×10 k-mesh for the density of states): 47 to 52 s each on 16 vCPUs (Intel Xeon).", "Of these, the runs added for the analysis of the shells (methods run: r²SCAN) used 14 vCPU-minutes.", "Of these, the runs added for the analysis of the Fermi level (methods run: r²SCAN) used 13 vCPU-minutes.", "A calculation may also rest on runs that weren't added for it."]}}